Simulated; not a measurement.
{"formula": "CaCo2Ge2", "space_group": "I4/mmm", "property": "magnetic ground state among collinear orders", "method": {"name": "r²SCAN", "program": "dft", "known_error": "On metals of V to Ni other than oxides and halides in our tests, it told rightly whether a magnet has a net moment or is an antiferromagnet in 82 of 96, made strong magnets' net moments 14% too large on average, and gave moments to 13 of 22 that have no magnetic order. Its competing phases and elements may have used one too. Put on one zero, their energies agreed within 0.13 meV per atom in nine of ten, but about one magnetic run in fifty ended in another state."}, "notes": ["The moments are spins alone, and a site's is that within a sphere whose radius is about 0.4 of its atom's shortest bond.", "Plain r²SCAN's moments in the antiferromagnetic metals that we tested were about right where the measured ones are large, but 1 to 2 μB too high where those are about 2 μB or less. Plain r²SCAN also gives moments, small or large, to many metals that have no magnetic order."], "caution": "Some of these results are doubtful; see the notes after them.", "structure": {"cell": {"a": 3.946, "c": 10.279}, "sites": [["Ca", "2a", 0, 0, 0], ["Co", "4d", 0, 0.5, 0.25], ["Ge", "4e", 0, 0, 0.368]], "relaxed_in": "r²SCAN", "starting_structure": "a calculated one from the Materials Project"}, "values": {"magnetic_order": "antiferromagnetic", "kind_of_order_is_decided_in_this_method": false, "net_moment_μB_per_formula_unit": 0.0, "site_moments_μB": {"Co": [0.55, -0.55]}, "list_of_orders": [{"order": "the ground state's order (spins opposed in all of the Co–Co pairs at 2.78 Å)", "energy_meV_per_magnetic_atom": -0.7}, {"order": "no moments", "energy_meV_per_magnetic_atom": 0}]}, "ground_state": {"method": "r²SCAN", "program": "dft", "energy_above_hull_meV_per_atom": 0}, "notes_on_the_results": {"notes": ["By their coarse meshes of k-points, the list's energies can be several meV off.", "The magnetic order is undecided, since the lowest states are too close to rank with confidence. The values are for one of them. Spins are opposed in all of the Co–Co pairs at 2.79 Å and in none at 3.95 Å. The spins form alternating (100) layers, 2.0 Å apart. DFT often gives a metal weak moments that the real one lacks, so this one's may not be real.", "This is the lowest state found from ten collinear starts. The list's distances and energies, per Co, are from rougher runs with fewer k-points, on the structure relaxed from parallel spins. With the two compared states relaxed and with the full k-points, this state lies 1.2 meV per Co below the state without moments."]}}